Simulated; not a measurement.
{"formula": "UHSeBr", "space_group": "R3m", "property": "magnetic ground state among collinear orders", "method": {"name": "r²SCAN+rVV10", "program": "dft", "known_error": "On compounds of Ce, Yb and the actinides in our tests, it told rightly whether a magnet has a net moment or is an antiferromagnet in 29 of 41, and gave moments to 30 of 43 that have no magnetic order. Its competing phases and elements may have used any of our builds. Put on one zero, their energies agreed within 0.13 meV per atom in nine of ten, but about one magnetic run in fifty ended in another state."}, "notes": ["The moments are spins alone, and a site's is that within a sphere whose radius is about 0.4 of its atom's shortest bond.", "The values with spin–orbit coupling rest on a further run, with no atom moved and the spins started along c. All the others leave it out. A small change in an actinide's spin doesn't show that the coupling matters little.", "A partly filled 5f shell has several states in r²SCAN, and a calculation can end in one that is up to 0.1 eV per atom above the lowest, with another gap and another ranking of the magnetic orders.", "The moments on uranium are the spins alone, without the orbital moment, which opposes the spin and is usually as large or larger. The real moments on uranium, and their order, may be quite different, or they may vanish.", "r²SCAN puts the filled 5f levels of uranium too high and the empty ones too low, so the real gap may be much wider than r²SCAN's."], "caution": "Some of these results are doubtful; see the notes after them.", "structure": {"cell": {"a": 3.854, "c": 20.596}, "sites": [["U", "3a", 0, 0, 0], ["H", "3a", 0, 0, 0.3384], ["Se", "3a", 0, 0, 0.5813], ["Br", "3a", 0, 0, 0.7628]], "relaxed_in": "r²SCAN+rVV10", "starting_structure": "a calculated one from the Alexandria database"}, "values": {"magnetic_order": "ferromagnetic", "kind_of_order_is_decided_in_this_method": false, "net_moment_μB_per_formula_unit": 2.0, "magnetisation_T": 0.26, "site_moments_μB": {"U": 1.67, "Se": -0.11, "Br": -0.04}, "with_spin_orbit": {"sizes_of_spin_moments_μB": {"U": 1.55}, "net_spin_moment_μB_per_formula_unit": 1.89}, "without_it_on_the_same_k_points": {"sizes_of_spin_moments_μB": {"U": 1.67}, "net_spin_moment_μB_per_formula_unit": 2.0}}, "ground_state": {"method": "r²SCAN+rVV10", "program": "dft", "energy_above_hull_meV_per_atom": 64}, "notes_on_the_results": {"notes": ["By their coarse meshes of k-points, the list's energies can be several meV off.", "The magnetic order is undecided, since the lowest states are too close to rank with confidence. One of them has opposed spins and no net moment, and the values are for another.", "This is the lowest state found from seven collinear starts. The list's distances and energies, per U, are from rougher runs with fewer k-points, on the structure relaxed from parallel spins. With the two compared states relaxed and with the full k-points, the best other state lies 0.8 meV per U higher. The list leaves out further states, from +57 up."]}}